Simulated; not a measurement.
{"formula": "Mn2Ga2Ge", "space_group": "C2/m", "property": "altermagnetism and spin splitting", "method": {"name": "r²SCAN", "program": "dft", "known_error": "Its classing of a given order agreed with a second analysis for all 137 antiferromagnets in our tests, so it is as sure as the calculated order and structure."}, "notes": ["The remaining notes are on the crystal's structure and ground state.", "r²SCAN can give a metal moments that are too large, or that the real one lacks, and can choose the wrong order.", "r²SCAN's large moments on Mn made several metals' volumes over 5% too large in our tests."], "caution": "The crystal's structure or ground state is in some doubt; see the notes after the results.", "structure": {"cell": {"a": 7.674, "b": 4.015, "c": 5.104, "beta": 93.61}, "sites": [["Mn", "4i", 0.3342, 0, 0.1249], ["Ga", "4i", 0.3397, 0, 0.624], ["Ge", "2a", 0, 0, 0]], "relaxed_in": "r²SCAN", "starting_structure": "a calculated one from the Alexandria database"}, "values": {"is_altermagnet": false, "largest_spin_moment_within_a_sphere_μB": 3.06}, "ground_state": {"method": "r²SCAN", "program": "dft", "energy_above_hull_meV_per_atom": 97, "magnetic_order": "antiferromagnetic"}, "notes_on_the_results": {"notes": ["In the calculated order, spins are parallel out to 2.67 Å, and opposed in all of the Mn–Mn pairs at 2.92 Å and in none at 4.02 Å. The real crystal's pattern can be another.", "It isn't an altermagnet, since a translation takes one spin's atoms to the other's, which makes the two spins' bands the same at every k-point. None of the orders that were searched is one.", "The remaining notes are on the crystal's structure and ground state.", "The crystal's relaxation began in space group P-3m1 with 5 atoms in the primitive cell, and didn't keep that symmetry.", "Against the structure on which the magnetic orders were first compared, the lowest one's relaxation strains the crystal by up to 7.8% and shifts atoms by up to 0.06 Å."]}}